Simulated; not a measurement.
{"title": "On amorphous SiO₂ with 4.1 F per nm², HCOOH hands one HCOO to one Si atom, and leaves with one of the surface's halogen atoms", "sort": "barrier of a ligand exchange", "process": "A model of a step in thermal atomic layer etching. Materials and reagents are varied systematically, so this pair needn't be a known or workable etch.", "equation": "F* + HCOOH → HCOO* + HF", "notation": "A star marks what is bound to the surface. Each gas is the one written molecule, though some would condense or form dimers, as those of Al and Ga do strongly.", "surface": "amorphous SiO₂ with 4.1 F per nm². The reacting atom is one of the top Si atoms, chosen for its bonds to F. It starts with 3 O and 1 F as neighbours, of which 1 F is terminal. Only paths that hand the ligand to that atom were searched.", "series": [{"series": "On fluorides and fluorinated surfaces, HCOOH hands one HCOO to a metal atom, and leaves with one of the surface's halogen atoms", "what_changes": "the surface", "here": "amorphous SiO₂ with 4.1 F per nm²"}, {"series": "On amorphous SiO₂ with 4.1 F per nm², HL hands one L to one Si atom, and leaves with one of the surface's halogen atoms", "what_changes": "the ligand L", "here": "HCOO"}], "method": {"slab": "The slab was cut from a glass that the learned potential PET-MAD-S 1.6 quenched from the melt, and that r²SCAN+rVV10 relaxed to zero stress. Its lower part is held, and the cut bonds there are capped with H or OH. That potential chose which silanols to condense, and annealed the top, and r²SCAN+rVV10 then chose among several forms. F took the place of every silanol's OH, and one Si bears two. A search with that potential then led to a lower form of its top, which DFT confirmed and relaxed. For this record DFT relaxed all but the 43 held atoms of the slab's 95 (Si₂₉H₆O₅₄F₆), in a periodic cell of 12.05 by 12.04 Å at 91° (1.45 nm²) that is 27.5 Å high.", "dft": "Plane-wave PAW DFT in our DFT code, with a cutoff of 570 eV (around which the plane waves fade out), the Γ point alone, Gaussian smearing of 0.02 eV and a dipole correction. Each gas is one molecule in a box, at the same cutoff. Structures were converged on r²SCAN+rVV10's own forces, to 0.03 eV/Å unless a doubt says otherwise, by our optimiser, in which a learned potential only chooses the next point. Each energy is then a single point with a search for lower electronic states, magnetic ones included. The values in HSE06-D3(BJ), rev-vdW-DF2, RPBE and ωB97M-V are such single points on r²SCAN+rVV10's structures, and not those methods' own minima or saddles. RPBE has no dispersion term, so can put a state that dispersion binds, as it does a large adsorbed molecule, far too high. VASP 6.6.1 repeated r²SCAN+rVV10's single points, with its own PAW datasets and a cutoff of 600 eV.", "search": "Paths were searched with the potential PET-MAD (PET-MAD-S 1.6, learned from r²SCAN without spin), with D3(BJ) added. From 2 choices of reacting atoms it relaxed 224 poses with the bonds half made, tried to climb from 33 of them to saddles, and drove the bonds from 20 other starts, and found 31 paths, repeats included. 5 of the lowest paths were then tried in DFT. The record gives one that runs downhill from the gas if there is one, and otherwise the lowest, preferring those without side reactions. Each saddle has a negative curvature in DFT, and was followed down on both sides. A lower path, or another reaction altogether, may exist. Any barrier between the gas and the path's start wasn't searched for in DFT. Where a path's products lie above its saddle, it was ranked mostly by their energy in the potential. The potential also searched for deeper bound states, from about 30 starts in which the ligand had already passed. By the potential, none was deep enough for its rise to the products to exceed the path's largest.", "clusters": "A value “on a cluster” is the slab's in ωB97M-V, plus the named method's less ωB97M-V's on CH5FO5Si, which is cut from each structure around the reacting atoms, with H on its 3 cut bonds. A gas is its own cluster. Those runs are our DFT code's, all-electron and scalar-relativistic, with the functionals in x2c-TZVPPall with added diffuse functions, and with no counterpoise correction. CCSD(T) is on restricted Hartree–Fock orbitals, with a frozen core and frozen natural orbitals, in x2c-TZVPPall, and MP2 adds the step to x2c-QZVPPall with diffuse functions, without extrapolating. Whatever the cluster leaves out, such as most of a molecule's binding by dispersion, stays the hybrid's. As a test of the cut, the change from r²SCAN+rVV10 to ωB97M-V in the barrier differs by 0.01 eV between cluster and slab, or 0% of that value.", "zero_point_terms": "They are harmonic, from the vibrations of 10 atoms at and around the reacting bonds, with all the others held.", "warnings": "The optimiser's points go through the program's interface for dynamics, which can warn of a trajectory's energy whenever the search jumps to an unrelated structure. A real change of electronic state at a given structure shows against its single point, and is then listed as a doubt."}, "known_errors": ["This sort missed our check against the temperatures at which chlorosilanes begin to exchange Cl for F on fluoride powders, which tests only an order. Over 14 cases, the path's highest point over the free reagent in r²SCAN+rVV10 put 16 of 22 like pairs (73%) in the measured order, where the mark was 75% and chance gives 50%. No other reagent or sort of surface was tested. Si(CH₃)₄, which doesn't react, lay above SiCl₄ on 5 of the 5 fluorides that have both values, where the mark was 5 of 6. No single step's measured barrier was found.", "A search with twice the effort and another seed led DFT to a highest saddle or a product over 0.1 eV lower in 8 of 28 repeated cases (by up to 1.19 eV), and to another sort of outcome in 3. On bare oxides alone, it found a lower one in 4 of 7. A finer k-mesh changed 14 cases' energies by 0.003 eV on average (0.4% of their mean size), and by at most 0.01.", "Molecules and crystals passed our check of the changes between like cases, against measured or tabulated enthalpies, which include the vibrations that these energies lack. r²SCAN+rVV10's mean errors, with their shares of the enthalpies' mean size, were 0.17 eV (5%) for 19 sublimations of halides, 0.10 eV (9%) for 13 gaseous dimers and adducts, 0.31 eV (33%) for 9 gas reactions that each exchange two to four F for Cl (half of it from InF₃ alone) and 0.33 eV (35%) for 4 reactions that form gaseous acetylacetonates. In the first two groups its values mostly lie above the enthalpies. On r²SCAN+rVV10's structures the four shares were 4, 8, 50 and 52% in HSE06-D3(BJ); 11, 10, 39 and 46% in rev-vdW-DF2; 43, 42, 41 and 53% in RPBE; 4, 5, 35 and 24% in ωB97M-V.", "Energies are electronic ones, extrapolated to no smearing, with no zero-point, thermal or entropy terms and no spin–orbit coupling. They hold for this slab and coverage, and the slab's size wasn't varied for this case."], "reacting_bonds": {"site_and_mechanism": "H goes to a terminal F of the same Si atom", "bonds_to_form": ["O99–Si75", "H96–F90"], "bonds_to_break": ["H96–O97"], "bonds_free_to_break_or_stay": ["F90–Si75"]}, "outcome": "One saddle was found on the path. The step's largest rise is from the adsorbed complex to the products apart.", "values": [{"quantity": "barrier", "definition": "The energy of the saddle less that of the adsorbed complex. The path itself starts 0.26 eV above the latter, and no barrier between those two was calculated.", "eV": {"r²SCAN+rVV10": 1.03, "CCSD(T) on a cluster": 1.25, "HSE06-D3(BJ)": 1.09, "rev-vdW-DF2": 1.0, "RPBE": 0.94, "ωB97M-V": 1.14, "r²SCAN+rVV10 in VASP": 1.02}, "agreement": "The slab's 4 methods with dispersion span 0.14 eV, or 14% of r²SCAN+rVV10's value.", "zero_point_term_to_add_eV": {"r²SCAN+rVV10": -0.06}}, {"quantity": "saddle's energy from the gas", "definition": "The energy of the saddle less that of the reactants apart. It's negative where the saddle lies below the gas's level.", "eV": {"r²SCAN+rVV10": 0.44, "CCSD(T) on a cluster": 0.66, "HSE06-D3(BJ)": 0.57, "rev-vdW-DF2": 0.54, "RPBE": 1.15, "ωB97M-V": 0.54, "r²SCAN+rVV10 in VASP": 0.43}, "agreement": "The slab's 4 methods with dispersion agree on the sign, and span 0.13 eV, or 30% of r²SCAN+rVV10's value. RPBE, without dispersion, has the same sign as r²SCAN+rVV10.", "zero_point_term_to_add_eV": {"r²SCAN+rVV10": -0.02}}, {"quantity": "reverse barrier", "definition": "The energy of the saddle less that of the path's end.", "eV": {"r²SCAN+rVV10": 0.44, "CCSD(T) on a cluster": 0.6, "HSE06-D3(BJ)": 0.51, "rev-vdW-DF2": 0.45, "RPBE": 0.56, "ωB97M-V": 0.53, "r²SCAN+rVV10 in VASP": 0.45}, "agreement": "The slab's 4 methods with dispersion span 0.09 eV, or 20% of r²SCAN+rVV10's value.", "zero_point_term_to_add_eV": {"r²SCAN+rVV10": -0.03}}, {"quantity": "largest rise", "definition": "Each method's own largest rise from one state to a later one, between the reactants and the products, among the states that it calculated. In r²SCAN+rVV10 it's from the adsorbed complex to the products apart.", "eV": {"r²SCAN+rVV10": 1.15, "CCSD(T) on a cluster": 1.25, "HSE06-D3(BJ)": 1.09, "rev-vdW-DF2": 1.01, "RPBE": 1.15, "ωB97M-V": 1.14, "r²SCAN+rVV10 in VASP": 1.13}, "agreement": "The slab's 4 methods with dispersion span 0.14 eV, or 12% of r²SCAN+rVV10's value.", "zero_point_term_to_add_eV": {"r²SCAN+rVV10": -0.12}}, {"quantity": "adsorption energy", "definition": "The energy of the adsorbed complex less that of the reactants apart. It's negative where the gas binds, before it reacts. Only places near the reacting sites were searched.", "eV": {"r²SCAN+rVV10": -0.59, "CCSD(T) on a cluster": -0.59, "HSE06-D3(BJ)": -0.52, "rev-vdW-DF2": -0.47, "RPBE": 0.21, "ωB97M-V": -0.6, "r²SCAN+rVV10 in VASP": -0.6}, "agreement": "The slab's 4 methods with dispersion agree on the sign, and span 0.13 eV, or 22% of r²SCAN+rVV10's value. RPBE, without dispersion, has the opposite sign to r²SCAN+rVV10.", "zero_point_term_to_add_eV": {"r²SCAN+rVV10": 0.04}}, {"quantity": "reaction energy", "definition": "The energy of the products apart less that of the reactants apart. It's negative where the step releases energy. The surface after was relaxed from this path's end, and may not be in its lowest form.", "eV": {"r²SCAN+rVV10": 0.55, "CCSD(T) on a cluster": 0.5, "HSE06-D3(BJ)": 0.51, "rev-vdW-DF2": 0.55, "RPBE": 0.74, "ωB97M-V": 0.5, "r²SCAN+rVV10 in VASP": 0.54}, "agreement": "The slab's 4 methods with dispersion agree on the sign, and span 0.05 eV, or 9% of r²SCAN+rVV10's value. RPBE, without dispersion, has the same sign as r²SCAN+rVV10.", "zero_point_term_to_add_eV": {"r²SCAN+rVV10": -0.08}}, {"quantity": "reaction energy before anything leaves", "definition": "The energy of the path's end less that of the reactants apart.", "eV": {"r²SCAN+rVV10": 0.0, "CCSD(T) on a cluster": 0.06, "HSE06-D3(BJ)": 0.06, "rev-vdW-DF2": 0.09, "RPBE": 0.59, "ωB97M-V": 0.01, "r²SCAN+rVV10 in VASP": -0.02}, "agreement": "The slab's 4 methods with dispersion span 0.09 eV.", "zero_point_term_to_add_eV": {"r²SCAN+rVV10": 0.01}}, {"quantity": "desorption energy of what leaves", "definition": "The energy of the products apart less that of the path's end. It includes the surface's relaxation afterwards, and no barrier to it was searched for.", "eV": {"r²SCAN+rVV10": 0.55, "CCSD(T) on a cluster": 0.44, "HSE06-D3(BJ)": 0.45, "rev-vdW-DF2": 0.46, "RPBE": 0.14, "ωB97M-V": 0.48, "r²SCAN+rVV10 in VASP": 0.55}, "agreement": "The slab's 4 methods with dispersion agree on the sign, and span 0.10 eV, or 18% of r²SCAN+rVV10's value. RPBE, without dispersion, has the same sign as r²SCAN+rVV10.", "zero_point_term_to_add_eV": {"r²SCAN+rVV10": -0.09}}], "rate_constants": {"about": "log₁₀ of rates in s⁻¹ over one saddle at one site, by harmonic transition-state theory. Each takes its method's energies, and r²SCAN+rVV10's quantum vibrations of the atoms that the zero-point terms cover, with those under 50 cm⁻¹ raised to that. The spread is that of the methods with dispersion. It isn't the whole error, since tunnelling, other paths, anharmonic motion and the other atoms' entropy are left out. None is given where a barrier is too low for the theory, or from a molecule that the method binds by under 3kT. They haven't been checked against measurements, and aren't rates of growth or etching.", "tables": [{"of": "From the gas over the saddle. It's for a free site and an ideal gas at 1 Torr, and holds while adsorbed molecules mostly desorb again. None is given where they would mostly fill the site. The products lie above this saddle, so the whole step can be far slower.", "rates": [{"celsius": 150, "log10_per_second": {"r²SCAN+rVV10": -4.5, "CCSD(T) on a cluster": -7.2, "HSE06-D3(BJ)": -6.1, "rev-vdW-DF2": -5.7, "RPBE": -13.0, "ωB97M-V": -5.7}, "spread_in_decades": 2.7}, {"celsius": 250, "log10_per_second": {"r²SCAN+rVV10": -3.5, "CCSD(T) on a cluster": -5.7, "HSE06-D3(BJ)": -4.8, "rev-vdW-DF2": -4.5, "RPBE": -10.4, "ωB97M-V": -4.5}, "spread_in_decades": 2.2}, {"celsius": 350, "log10_per_second": {"r²SCAN+rVV10": -2.8, "CCSD(T) on a cluster": -4.6, "HSE06-D3(BJ)": -3.9, "rev-vdW-DF2": -3.6, "RPBE": -8.6, "ωB97M-V": -3.7}, "spread_in_decades": 1.8}]}, {"of": "From the adsorbed complex over the saddle. The molecule can desorb instead, so this doesn't rank gases by how readily they react. The products lie above this saddle, so the whole step can be far slower.", "rates": [{"celsius": 150, "log10_per_second": {"r²SCAN+rVV10": 0.0, "CCSD(T) on a cluster": -2.6, "HSE06-D3(BJ)": -0.8, "rev-vdW-DF2": 0.3, "RPBE": null, "ωB97M-V": -1.4}, "spread_in_decades": 2.9}, {"celsius": 250, "log10_per_second": {"r²SCAN+rVV10": 2.1, "CCSD(T) on a cluster": 0.0, "HSE06-D3(BJ)": 1.5, "rev-vdW-DF2": 2.3, "RPBE": null, "ωB97M-V": 1.0}, "spread_in_decades": 2.3}, {"celsius": 350, "log10_per_second": {"r²SCAN+rVV10": 3.6, "CCSD(T) on a cluster": 1.8, "HSE06-D3(BJ)": 3.1, "rev-vdW-DF2": 3.8, "RPBE": null, "ωB97M-V": 2.7}, "spread_in_decades": 2.0}]}, {"of": "Backwards from the path's end over the saddle. The molecule can desorb instead, so this doesn't rank gases by how readily they react.", "rates": [{"celsius": 150, "log10_per_second": {"r²SCAN+rVV10": 7.0, "CCSD(T) on a cluster": 5.0, "HSE06-D3(BJ)": 6.2, "rev-vdW-DF2": 6.8, "RPBE": null, "ωB97M-V": 5.9}, "spread_in_decades": 2.0}, {"celsius": 250, "log10_per_second": {"r²SCAN+rVV10": 7.9, "CCSD(T) on a cluster": 6.3, "HSE06-D3(BJ)": 7.2, "rev-vdW-DF2": 7.7, "RPBE": null, "ωB97M-V": 7.0}, "spread_in_decades": 1.6}, {"celsius": 350, "log10_per_second": {"r²SCAN+rVV10": 8.4, "CCSD(T) on a cluster": 7.1, "HSE06-D3(BJ)": 7.9, "rev-vdW-DF2": 8.3, "RPBE": null, "ωB97M-V": 7.7}, "spread_in_decades": 1.3}]}]}, "states": {"about": "All of these are r²SCAN+rVV10's, unless a key names another method. An atom's number is its place in the cell, and a bonded neighbour is any atom within about 1.3 times the sum of the covalent radii, which at a saddle can be a mere contact. Energies count from the surface before the step, with any arriving gas far away. An imaginary wavenumber is from DFT's curvature along a direction that the optimiser's model gave, so its size is a lower limit. Stiff vibrations are the harmonic ones above 1300 cm⁻¹, of the atoms around the reacting bonds alone. A slab's gap and edges are those of the whole thin slab at its k-points, surface states and underside included, so they aren't the material's own. Where a molecule has no bound empty level, its LUMO is a state of its box. The dipole is the whole cell's, and is positive where its positive end is on top.", "in_order": [{"state": "the surface before the step", "is": "a minimum", "lengths_Å": {"F90–Si75": 1.56}, "bonded_neighbours_Å": {"Si75": "F90 1.56, O89 1.61, O80 1.61, O73 1.61", "F90": "Si75 1.56"}, "bader_charges_e": {"Si75": 3.37, "F90": -0.85}, "gap_eV": {"r²SCAN+rVV10": 6.57, "HSE06-D3(BJ)": 7.71}, "band_edges_from_the_vacuum_eV": {"r²SCAN+rVV10": {"highest_filled": -9.01, "lowest_empty": -2.44}, "HSE06-D3(BJ)": {"highest_filled": -9.99, "lowest_empty": -2.28}}, "dipole_e_Å": -1.03}, {"state": "the arriving gas", "is": "a molecule of CH₂O₂", "lengths_Å": {"H96–O97": 0.97}, "stiff_vibrations_per_cm": [1302, 1403, 1809, 3031, 3710], "bonded_neighbours_Å": {"H96": "O97 0.97", "O97": "H96 0.97, C98 1.34", "O99": "C98 1.20"}, "bader_charges_e": {"H96": 0.59, "O97": -1.15, "O99": -1.21}, "homo_lumo_gap_eV": {"r²SCAN+rVV10": 6.06, "HSE06-D3(BJ)": 7.47}}, {"state": "the adsorbed complex", "is": "a minimum off the path, the lowest that was found with the gas whole, which may lie at another site", "energy_eV": -0.59, "lengths_Å": {"H96–O97": 0.97, "O99–Si67": 3.05, "O99–Si75": 3.17}, "stiff_vibrations_per_cm": [1319, 1404, 1781, 3040, 3686], "bonded_neighbours_Å": {"Si67": "F95 1.57, O73 1.60, O59 1.61, O76 1.62", "Si75": "F90 1.57, O73 1.61, O89 1.61, O80 1.62", "H96": "O97 0.97", "O97": "H96 0.97, C98 1.33", "O99": "C98 1.20"}, "bader_charges_e": {"Si67": 3.38, "Si75": 3.38, "H96": 0.61, "O97": -1.15, "O99": -1.23, "sum over the atoms from the gas": 0.01}, "gap_eV": {"r²SCAN+rVV10": 5.76, "HSE06-D3(BJ)": 6.83}, "dipole_e_Å": -0.93}, {"state": "the path's start", "is": "a minimum", "energy_eV": -0.33, "lengths_Å": {"O99–Si75": 3.56, "H96–F90": 1.98, "H96–O97": 0.97, "F90–Si75": 1.58}}, {"state": "the saddle", "is": "a saddle", "energy_eV": 0.44, "lengths_Å": {"O99–Si75": 1.74, "H96–F90": 1.18, "H96–O97": 1.16, "F90–Si75": 1.99}, "angles_deg": {"F90–Si75–O99": 84, "O97–H96–F90": 160, "Si75–F90–H96": 108}, "imaginary_wavenumber_per_cm": 233, "stiff_vibrations_per_cm": [1404, 1435, 1662, 1774, 3127], "bonded_neighbours_Å": {"Si75": "O89 1.62, O73 1.63, O80 1.66, O99 1.74, F90 1.99", "F90": "H96 1.18, Si75 1.99", "H96": "O97 1.16, F90 1.18", "O97": "H96 1.16, C98 1.24", "O99": "C98 1.28, Si75 1.74"}, "bader_charges_e": {"Si75": 3.36, "F90": -0.81, "H96": 0.69, "O97": -1.19, "O99": -1.38}, "gap_eV": {"r²SCAN+rVV10": 5.25, "HSE06-D3(BJ)": 6.64}, "dipole_e_Å": -0.32}, {"state": "the path's end", "is": "a minimum", "energy_eV": 0.0, "lengths_Å": {"O99–Si75": 1.66, "H96–F90": 0.96, "H96–O97": 1.58, "F90–Si75": 3.33}, "stiff_vibrations_per_cm": [1420, 1746, 3063, 3357], "bonded_neighbours_Å": {"Si75": "O89 1.60, O73 1.60, O80 1.61, O99 1.66", "F90": "H96 0.96", "H96": "F90 0.96", "O97": "C98 1.21", "O99": "C98 1.32, Si75 1.66"}, "bader_charges_e": {"Si75": 3.36, "F90": -0.79, "H96": 0.74, "O97": -1.21, "O99": -1.42}, "gap_eV": {"r²SCAN+rVV10": 6.09, "HSE06-D3(BJ)": 7.53}, "dipole_e_Å": -0.45}, {"state": "the surface after the step", "is": "a minimum", "lengths_Å": {"O99–Si75": 1.66}, "stiff_vibrations_per_cm": [1389, 1778, 3054], "bonded_neighbours_Å": {"Si75": "O89 1.61, O73 1.61, O80 1.61, O99 1.66", "O97": "C98 1.20", "O99": "C98 1.35, Si75 1.66"}, "bader_charges_e": {"Si75": 3.36, "O97": -1.2, "O99": -1.41}, "gap_eV": {"r²SCAN+rVV10": 5.68, "HSE06-D3(BJ)": 6.8}, "band_edges_from_the_vacuum_eV": {"r²SCAN+rVV10": {"highest_filled": -7.72, "lowest_empty": -2.04}, "HSE06-D3(BJ)": {"highest_filled": -8.67, "lowest_empty": -1.86}}, "dipole_e_Å": -0.71}, {"state": "the leaving gas", "is": "a molecule of HF", "lengths_Å": {"H96–F90": 0.92}, "stiff_vibrations_per_cm": [4093], "bonded_neighbours_Å": {"F90": "H96 0.92", "H96": "F90 0.92"}, "bader_charges_e": {"F90": -0.72, "H96": 0.72}, "homo_lumo_gap_eV": {"r²SCAN+rVV10": 9.74, "HSE06-D3(BJ)": 10.74}}]}, "structures": {"about": "Positions in Å of the reacting groups and the atoms that hold them, with the vacuum along +z. The minima and saddles are r²SCAN+rVV10's. The slab is periodic in its plane, so two bonded atoms may be printed a cell apart.", "the path's start": "O73 2.64 8.69 14.96; Si75 1.71 7.49 15.47; O80 0.28 8.03 15.97; O89 1.50 6.38 14.33; F90 2.41 6.76 16.69; H96 3.88 7.28 17.91; O97 4.43 7.71 18.59; C98 4.36 9.02 18.41; O99 3.73 9.57 17.55; H100 4.95 9.54 19.17", "the saddle": "O73 2.73 8.72 15.15; Si75 1.88 7.37 15.43; O80 0.45 8.04 15.95; O89 1.25 6.41 14.29; F90 3.56 6.43 14.93; H96 4.07 6.04 15.91; O97 4.20 5.73 17.02; C98 3.13 6.06 17.56; O99 2.15 6.66 17.00; H100 2.98 5.83 18.62", "the path's end": "O73 2.80 8.56 15.15; Si75 1.73 7.43 15.52; O80 0.33 8.10 15.97; O89 1.46 6.37 14.35; F90 4.35 6.13 13.95; H96 4.27 5.81 14.85; O97 4.03 5.42 16.36; C98 3.20 5.79 17.15; O99 2.20 6.63 16.90; H100 3.18 5.46 18.19"}, "notes_on_the_results": {"doubts": ["This is one patch of 1.5 nm² of one glass, whose sites differ from each other and from other patches'. It has strained small rings, and hollows about 5 Å deep. Its highest filled level lies at its back."]}, "run_times": ["search for a molecule's low forms with the learned potential OrbMol-v2, 2 runs (2 to 5 atoms): 11 to 16 s each on 8 vCPUs (AMD EPYC).", "search for the step's paths with the learned potential PET-MAD and D3(BJ) (100 atoms): 3,587 s on 16 vCPUs (AMD EPYC).", "r²SCAN+rVV10 relaxation in our DFT code, with the learned potential PET-MAD choosing the steps, 10 runs (95 to 100 atoms): 43 to 266 s each on 16 vCPUs (AMD EPYC, Intel Xeon).", "r²SCAN+rVV10 single point in our DFT code, with a search for lower electronic states, 13 runs (95 to 100 atoms): 53 to 215 s each on 16 vCPUs (AMD EPYC, Intel Xeon).", "r²SCAN+rVV10 relaxation of a molecule in our DFT code, with the learned potential PET-MAD choosing the steps, 3 runs (2 to 5 atoms): 15 to 20 s each on 8 vCPUs (AMD EPYC).", "r²SCAN+rVV10 single point of a molecule in our DFT code, with a search for lower electronic states, 5 runs (2 to 5 atoms): 14 to 40 s each on 8 vCPUs (AMD EPYC, AMD EPYC 9755).", "r²SCAN+rVV10 search for saddles and their ends in our DFT code, with the learned potential PET-MAD choosing the steps (100 atoms): 1,449 s on 16 vCPUs (Intel Xeon).", "rev-vdW-DF2 single point of a molecule in our DFT code, with a search for lower electronic states, 4 runs (2 to 5 atoms): 14 to 31 s each on 8 vCPUs (AMD EPYC).", "RPBE single point of a molecule in our DFT code, with a search for lower electronic states, 4 runs (2 to 5 atoms): 8 to 21 s each on 8 vCPUs (AMD EPYC).", "HSE06-D3(BJ) single point of a molecule in our DFT code, with a search for lower electronic states, 4 runs (2 to 5 atoms): 13 to 81 s each on 8 vCPUs (AMD EPYC, Intel Xeon).", "ωB97M-V single point of a molecule in our DFT code, with a search for lower electronic states, 4 runs (2 to 5 atoms): 36 to 93 s each on 8 vCPUs (AMD EPYC).", "rev-vdW-DF2 single point in our DFT code, with a search for lower electronic states, 3 runs (95 to 98 atoms): 32 to 161 s each on 16 vCPUs (AMD EPYC, Intel Xeon).", "RPBE single point in our DFT code, with a search for lower electronic states, 3 runs (95 to 98 atoms): 28 to 720 s each on 16 vCPUs (AMD EPYC, Intel Xeon).", "HSE06-D3(BJ) single point in our DFT code, with a search for lower electronic states, 2 runs (95 atoms): 13 s each on one H200.", "ωB97M-V single point in our DFT code, with a search for lower electronic states, 2 runs (95 atoms): 22 to 24 s each on one H200.", "rev-vdW-DF2 single points on 4 structures in our DFT code, with a search for lower electronic states (100 atoms): 349 s on 16 vCPUs (AMD EPYC 9755).", "RPBE single points on 4 structures in our DFT code, with a search for lower electronic states (100 atoms): 365 s on 16 vCPUs (Intel Xeon).", "HSE06-D3(BJ) single points on 4 structures in our DFT code, with a search for lower electronic states (100 atoms): 52 s on one H100.", "ωB97M-V single points on 4 structures in our DFT code, with a search for lower electronic states (100 atoms): 134 s on one H100.", "r²SCAN+rVV10 force constants by finite differences in our DFT code, 5 runs (95 to 100 atoms): 213 to 957 s each on 16 vCPUs (AMD EPYC, Intel Xeon).", "r²SCAN+rVV10 force constants by finite differences in our DFT code, 2 runs (2 to 5 atoms): 41 to 152 s each on 8 vCPUs (AMD EPYC).", "search for bound states with the learned potential PET-MAD and D3(BJ) (100 atoms): 338 s on 16 vCPUs (AMD EPYC).", "search for low forms with the learned potential PET-MAD and D3(BJ) (98 atoms): 1,967 s on 16 vCPUs (AMD EPYC).", "HSE06-D3(BJ) single point in our DFT code, with a search for lower electronic states (98 atoms): 15 s on one H100.", "ωB97M-V single point in our DFT code, with a search for lower electronic states (98 atoms): 27 s on one H100.", "r²SCAN+rVV10 relaxation of a molecule in our DFT code, with the learned potential OrbMol-v2 choosing the steps, 2 runs (2 to 5 atoms): 12 to 16 s each on 16 vCPUs (AMD EPYC).", "single points of a molecule or a capped cluster in HSE06-D3(BJ), ωB97M-V, r²SCAN+rVV10, in a triple-zeta basis, in our DFT code, 7 runs (2 to 13 atoms): 3 to 10 s each on 8 vCPUs (AMD EPYC, AMD EPYC 9755, Intel Xeon).", "CCSD(T) of a molecule or a capped cluster in a triple-zeta basis, with MP2 in a quadruple-zeta one, in our DFT code, 3 runs (2 to 8 atoms): 3 to 15 s each on 8 vCPUs (AMD EPYC).", "CCSD(T) of a molecule or a capped cluster in a triple-zeta basis, with MP2 in a quadruple-zeta one, in our DFT code, 4 runs (11 to 13 atoms): 41 to 77 s each on 16 vCPUs (AMD EPYC 9755, Intel Xeon)."]}